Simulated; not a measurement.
{"formula": "Mn2ScSe3", "space_group": "C2/m", "property": "Bader charges", "method": {"name": "r²SCAN, with Bader's analysis of the density", "program": "our DFT code", "known_error": "In our tests on over 100 crystals, our DFT code's and VASP's mean charges of an element differed by 0.01 e in the median, and by about 0.3 e at most, in perchlorates, where our DFT code's match a calculation with all the electrons."}, "notes": ["Sites are numbered by element in the order of the structure's list, and are given only where an element's atoms differ by 0.05 e or more.", "A Bader charge is not an oxidation state: in a salt it's usually smaller, and in an alloy it also counts how the atoms share the space.", "Our own script averages the atoms' charges, and gives any maximum of the density on a bond between two like atoms of a non-metal or metalloid to those atoms.", "Electrons between the atoms, as in an electride, count as an atom's unless the density has a maximum there.", "The remaining notes are on the crystal's structure and ground state.", "Without a U, r²SCAN can turn an insulating sulfide or selenide with moments into a metal, as r²SCAN did GaV₄S₈ in our tests, though most such metals had no gap in HSE06 either.", "r²SCAN can give a metal moments that are too large, or that the real one lacks, and can choose the wrong order.", "r²SCAN's large moments on Mn made several metals' volumes over 5% too large in our tests."], "structure": {"cell": {"a": 14.156, "b": 3.851, "c": 9.175, "beta": 104.7}, "sites": [["Mn", "4i", 0.1657, 0, 0.8326], ["Mn", "4i", 0.331, 0, 0.6629], ["Sc", "2a", 0, 0, 0], ["Sc", "2d", 0, 0.5, 0.5], ["Se", "4i", 0.0301, 0, 0.3054], ["Se", "4i", 0.3052, 0, 0.36], ["Se", "4i", 0.3596, 0, 0.9736]], "relaxed_in": "r²SCAN", "starting_structure": "a calculated one from the Alexandria database"}, "values": {"mean_charges_e": {"Mn": 1.08, "Sc": 1.63, "Se": -1.26}, "charges_of_unlike_sites_e": {"Se1": -1.3, "Se2": -1.22, "Se3": -1.26}, "mean_basin_volumes_Å3": {"Mn": 12.5, "Sc": 11.2, "Se": 28.3}}, "ground_state": {"method": "r²SCAN", "program": "our DFT code", "energy_above_hull_meV_per_atom": 78, "magnetic_order": "ferrimagnetic", "kind_of_order_is_decided_in_this_method": false}, "notes_on_the_results": {"notes": ["The remaining notes are on the crystal's structure and ground state.", "Its opposed Mn moments are equal, as in an antiferromagnet, and it counts as ferrimagnetic only because no symmetry relates their sites."]}, "run_times": {"this_property": ["Our DFT code, r²SCAN single point with Bader charges (12 atoms, 432 k-points, spin-polarised): 1.9 min on 16 vCPUs (Intel Xeon)."]}}